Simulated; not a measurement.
{"formula": "Y2Ru2Al", "space_group": "C2/c", "property": "orbital make-up of the electronic states", "method": {"name": "r²SCAN, with Löwdin's projections of the states", "program": "our DFT code", "known_error": "In our tests on 61 crystals, our DFT code and VASP agreed within 0.05 eV on a centre and 1 point on a share nine times in ten, but another choice of orbitals often changes a share by 10 to 60% of itself, and typically moves a centre by 0.1 eV, or by 0.3 for an early metal's d and 0.7 for a metal's p."}, "notes": ["Our DFT code projects the states on free atoms' orbitals, made orthogonal by Löwdin's method, and our own script averages over energy, so counts and shares are approximate.", "A shell's centre is the mean energy of the middle 80% of its filled states, over all its element's atoms, and its marks are the means around their 10% and 90% points. Its count includes its share of the bonds, so a formally empty shell has one too.", "Energies are from the Fermi level, and states are counted down to −12 eV, or −17 for Y 4d and Al 3p. A shell may have gaps between its marks, so its centre is a mean and needn't be a level. Weight in a distant band can pull a mark far out, and the centre too.", "Densities of states are of both spins, and are converged to about 5%, except beside narrow peaks and in dips. Those at the Fermi level are averaged over about 0.1 eV, so beside a steep edge they take in its tail.", "The rest of the states lies in shells that aren't named, such as most elements' outer s, or in no orbital, as between the atoms. Most metals' empty p shells aren't projected on, so their neighbours' counts and shares take in part of that weight.", "The d shell of Y is wide enough to take in part of the neighbours' states, so its weight in the filled states and at the Fermi level can be too high."], "values": {"filled_shells": {"Y 4d": {"electrons_per_atom": 1.9, "centre_eV": -2.06, "lower_mark_eV": -4.2, "upper_mark_eV": -0.4}, "Ru 4d": {"electrons_per_atom": 7.6, "centre_eV": -1.93, "lower_mark_eV": -3.4, "upper_mark_eV": -0.6}, "Al 3p": {"electrons_per_atom": 2.1, "centre_eV": -2.58, "lower_mark_eV": -4.0, "upper_mark_eV": -0.7}}, "states_at_the_fermi_level_per_eV_per_atom": 0.66, "mean_states_per_eV_per_atom_in_ranges_from_the_fermi_level": {"−1.5 to 0 eV": 1.09, "−0.3 to 0 eV": 0.92, "0 to 0.3 eV": 0.53, "0 to 1.5 eV": 0.68}, "shares_at_the_fermi_level_percent": {"Ru 4d": 51, "Y 4d": 24, "Al 3p": 10, "the rest": 14}, "states_at_the_fermi_level_per_eV_per_atom_of_its_element": {"Y 4d": 0.4, "Ru 4d": 0.85, "Al 3p": 0.34}}, "structure": {"cell": {"a": 9.961, "b": 5.504, "c": 7.648, "beta": 105.01}, "sites": [["Y", "8f", 0.1449, 0.1465, 0.1442], ["Ru", "8f", 0.1389, 0.3483, 0.5144], ["Al", "4e", 0, 0.611, 0.25]], "relaxed_in": "r²SCAN", "starting_structure": "a calculated one from the Alexandria database"}, "ground_state": {"method": "r²SCAN", "program": "our DFT code", "energy_above_hull_meV_per_atom": 6, "magnetic_order": "none"}, "notes_on_the_results": {"notes": ["Within 1.5 eV of the Fermi level the density of states, per eV and atom and averaged over about 0.1 eV, is highest (1.68) at −1.40 eV. Within 1.5 eV of the Fermi level it is lowest (0.39) at +0.35 eV.", "The remaining notes are on the crystal's structure and ground state.", "The crystal lies 6 meV per atom above another structure of this formula, one from OQMD in space group Immm."]}, "run_times": {"this_property": ["Our DFT code, r²SCAN single point with density of states (10 atoms, 320 k-points, 1,764-point k-mesh for the density of states): 41 s on 16 vCPUs (AMD EPYC)."]}}